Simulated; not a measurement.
{"molecule": "BF(NH2)", "what": "The cross section and rate for the ionisation of amidofluoroboron by electrons, with its polarisability, in the gas", "formula": "H2BFN", "ligands": {"NH2": "amido"}, "about": "Each species is calculated as one molecule in vacuum, in its lowest form found. Molecules are chosen to fill series, and some have never been made.", "series": ["The ions of MF(NH2), in the gas", "The ions of B(NH2)X, in the gas", "The ions of BFX, in the gas", "The ions of BFₙ(NH2), in the gas", "The ions of BF₂₋ₙ(NH2)ₙ, in the gas", "The ions of BF(NH2)ₙ, in the gas"], "method": {"structure": "The lowest form found of the neutral, a doublet, from starts that the learned potential OrbMol-v2 proposed. It was relaxed in ωB97X-D3(BJ), in PySCF.", "cross_section": "The binary-encounter-Bethe (BEB) model of Kim and Rudd (Phys. Rev. A 50, 3954), a formula with no fitted constant, on the binding and kinetic energies of Hartree–Fock orbitals from PySCF 2.15.1. Those are in def2-TZVP. The level with the largest share (100%) of the orbital that ωB97X-D3(BJ)'s ion lacks is moved to ωB97M-V's vertical ionisation energy, as is any that lies above that, and the others keep Hartree–Fock's energies, which are often too deep. The rates depend strongly on those levels, so they're rougher than the peak. It's the total over all the ions that a collision gives, but leaves out excitation followed by autoionisation. Orbitals of like energies are listed together.", "on_G₀W₀'s_levels": "The same sum, on ωB97X-D3(BJ)'s orbitals in that basis, with their binding energies from PySCF's G₀W₀ (density-fitted, by analytic continuation), and with no level moved. Each estimates a band of the photoelectron spectrum, without spin–orbit coupling, though beyond about 20 eV a real band often breaks up into satellites. Levels that DFT puts deeper than 40 eV only keep DFT's energies, and are marked so. A level's make-up is Löwdin's, in the free atoms' orbitals. Each spin has levels of its own, which only roughly stand for the ion's multiplets.", "dipole_and_polarisability": "ωB97M-V without its VV10 term, in PySCF, with all electrons in x2c-TZVPPall and diffuse functions. The polarisability is the electronic part alone, from the dipole in small static fields."}, "checks_against_measurements": ["On 13 measured peak cross sections of main-group molecules (etchants, CO2 and halides of Si, Ga, Ge and Sn), BEB on Hartree–Fock's levels is off by a mean of 1.54 Å² (20.6%), and it misses the limits that were set beforehand (20% in values, 50% in their differences, and 85% of those with the right sign). Its mean signed error is -9.8%, and its largest is 3.71 Å². Its differences between related molecules are 38% off, and 10 of the 11 that are clearly not zero have the right sign. On those 13, BEB on G₀W₀'s levels is off by 22.7%, and misses the limits too. On 7 more (alcohols, oxides of nitrogen and C2H2), which are too few to judge, the two are off by 12.5% and 20.6%, or 16.1% and 19.5% with a rough value for SiMe4.", "The rates, and the cross sections away from the peak, aren't checked.", "On 240 measured photoelectron bands up to 20 eV, of 50 small closed-shell molecules with no metal (matched in order), G₀W₀ is off by a mean of 0.24 eV (1.6%) and at most 1.0 eV, which passes the limit of 3% that was set beforehand. On 58 measured first bands of closed shells, many with heavy atoms, G₀W₀ is off by a mean of 0.15 eV (1.3%) and at most 0.5 eV, which passes the limit of 3% that was set beforehand. Radicals' aren't checked.", "On 16 measured polarisabilities (of hydrides, halides, three metallocenes and OsO4), ωB97M-V is off by a mean of 0.31 Å³ (3.6%), which passes the limit of 6% that was set beforehand, as do its trends. It had no case like this one, so this counts as unchecked."], "vertical_ionisation_energy_eV": {"ωB97M-V": 8.66, "PBE0-D3(BJ)": 8.93, "r²SCAN-D4": 8.96, "B2GP-PLYP-D3(BJ)": 8.83, "CCSD(T)": 8.83}, "Hartree–Fock_orbitals_[binding_eV,kinetic_eV,electrons]": [[9.8, 34.0, 1, "moved to the ionisation energy"], [12.3, 41.4, 2], [17.1, 71.0, 1], [17.5, 66.5, 1], [18.2, 78.7, 2], [18.6, 47.4, 1], [18.8, 53.0, 1], [19.1, 44.3, 1], [19.5, 58.0, 1], [21.1, 71.5, 2], [32.0, 51.4, 2], [43.6, 103.2, 2], [208.5, 296.7, 2], [423.6, 601.7, 2], [715.4, 1013.3, 2]], "BEB_cross_section_Å²": {"10 eV": 0.122, "12 eV": 0.303, "15 eV": 0.719, "20 eV": 1.43, "30 eV": 2.97, "50 eV": 4.46, "70 eV": 4.96, "100 eV": 5.03, "200 eV": 4.26, "500 eV": 2.65, "1000 eV": 1.65}, "its_peak": {"eV": 89, "Å²": 5.05}, "BEB_rate_coefficient_for_Maxwellian_electrons_m³_per_s": {"kT = 2 eV": {"value": 1.6e-16, "with_the_methods'_highest_and_lowest_ionisation_energies": [1.4e-16, 1.6e-16]}, "kT = 3 eV": {"value": 1e-15, "with_the_methods'_highest_and_lowest_ionisation_energies": [9.4e-16, 1e-15]}, "kT = 5 eV": {"value": 6e-15, "with_the_methods'_highest_and_lowest_ionisation_energies": [5.6e-15, 6e-15]}, "kT = 10 eV": {"value": 3.1e-14, "with_the_methods'_highest_and_lowest_ionisation_energies": [3e-14, 3.1e-14]}}, "on_G₀W₀'s_levels": {"G₀W₀_levels_[binding_eV,kinetic_eV,electrons,make-up]": [[8.9, 35.8, 1, "41% B 2p, 34% B 2s"], [11.7, 44.6, 2, "83% N 2p"], [15.5, 78.7, 1, "80% F 2p"], [15.9, 76.7, 1, "75% F 2p"], [16.3, 76.8, 2, "86% F 2p"], [17.5, 62.8, 2, "47% F 2p, 35% N 2p"], [18.1, 38.3, 2, "62% N 2p, 26% H 1s"], [19.3, 66.0, 2, "51% F 2p, 26% N 2p"], [28.2, 52.4, 2, "61% N 2s, 22% H 1s"], [37.8, 103.7, 2, "82% F 2s"], [188.0, 296.3, 2, "99% B 1s", "DFT's"], [392.4, 601.3, 2, "100% N 1s", "DFT's"], [673.9, 1012.8, 2, "100% F 1s", "DFT's"]], "BEB_cross_section_Å²": {"10 eV": 0.0881, "12 eV": 0.277, "15 eV": 0.717, "20 eV": 1.62, "30 eV": 3.32, "50 eV": 4.94, "70 eV": 5.46, "100 eV": 5.52, "200 eV": 4.65, "500 eV": 2.88, "1000 eV": 1.79}, "its_peak": {"eV": 88, "Å²": 5.55}, "BEB_rate_coefficient_for_Maxwellian_electrons_m³_per_s": {"kT = 2 eV": 1.5e-16, "kT = 3 eV": 1e-15, "kT = 5 eV": 6.4e-15, "kT = 10 eV": 3.4e-14}, "agreement": "Its first level, at 8.92 eV, is 3% above ωB97M-V's vertical ionisation energy. Its peak is 10% above that on Hartree–Fock's levels, and its rate at kT = 3 eV is within 1% of theirs."}, "in_ωB97M-V": {"dipole_moment_D": 2.49, "mean_polarisability_Å³": 4.33}, "atoms_in_ωB97X-D3(BJ)_Å": "B 0.000 0.000 0.000; F -0.524 -0.594 -1.070; N -0.787 0.499 1.033; H -1.795 0.438 1.024; H -0.398 0.944 1.845", "run_times": ["ωB97X-D3(BJ) relaxations of a neutral species, with its vibrations, and its single points in four functionals and with spin–orbit coupling, and its ions at that structure, its Hartree–Fock orbitals and its dipole in small fields, in PySCF (5 atoms): 146 s on 4 vCPUs (AMD EPYC).", "ωB97X-D3(BJ) single points of a neutral and its cation, with the neutral's Hartree–Fock orbitals and G0W0 levels, in PySCF (5 atoms): 15 s on 4 vCPUs (AMD EPYC)."]}